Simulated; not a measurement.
{"formula": "BN", "space_group": "F-43m", "property": "large polarons", "method": {"name": "r²SCAN, by Fröhlich's model and Feynman's solution of it, from the band masses, the Born charges and the vibrations at Γ", "program": "dft", "known_error": "In our tests on six simple semiconductors and halides, the electrons' coupling lay within 20% of the value that follows from measurements in five (listed by Devreese, arXiv:cond-mat/0004497) and was half of it in CuCl (whose measured phonon we took from memory), and holes, edges of d or f bands and compounds of Pb, Bi or Po weren't tested."}, "notes": ["Masses are in electron masses, at the polar phonons' energy from each band edge, and α is the Fröhlich coupling. The model leaves out short-range forces, which can trap a carrier whatever its α.", "The remaining notes are on the crystal's structure and ground state.", "The measured crystal that matches it was made under high pressure, and may be only metastable at normal pressure.", "A real form can lie above another if it is made at high pressure or temperature. DFT can also misrank two forms, as r²SCAN puts rutile above anatase, and hcp Co above bcc.", "The gap in r²SCAN is typically 20 to 30% too narrow, by our tests."], "values": {"electron_frohlich_coupling": 0.469, "electron_polaron_binding_meV": 76, "electron_polaron_mass_m_e": 0.42, "hole_frohlich_coupling": 0.645, "hole_polaron_binding_meV": 105, "hole_polaron_mass_m_e": 0.83, "mean_longitudinal_polar_phonon_meV": 161}, "structure": {"cell": {"a": 3.61}, "sites": [["B", "4a", 0, 0, 0], ["N", "4c", 0.25, 0.25, 0.25]], "relaxed_in": "r²SCAN", "starting_structure": "a measured one from the Crystallography Open Database"}, "ground_state": {"method": "r²SCAN", "program": "dft", "energy_above_hull_meV_per_atom": 59, "magnetic_order": "none"}, "notes_on_the_results": {"notes": ["ε∞ is 4.45 and ε₀ is 6.93, and 1/ε∞ − 1/ε₀, as a mean over directions, is 0.0802. The longitudinal polar modes that screen most lie at about 161 meV.", "Electrons, at X: the conductivity mass is 0.38, and α uses ⟨√m⟩² = 0.41. Summed over the polar modes, α is 0.47, and with a mean phonon of 161 meV the length √(ħ/2mω) is 7.6 Å. The polaron is bound by 76.1 meV, and its mass is 0.42.", "Holes, at Γ: the conductivity mass is 0.73, and α uses ⟨√m⟩² = 0.77, over 3 bands. Summed over the polar modes, α is 0.64, and with a mean phonon of 161 meV the length √(ħ/2mω) is 5.5 Å. That is only a few atomic spacings, so the model's values are rough. The polaron is bound by 105 meV, and its mass is 0.83. By direction and band, the masses run from about 0.24 to 3.1 or more, so one mass stands for them only roughly.", "The remaining notes are on the crystal's structure and ground state.", "The crystal lies 59 meV per atom above another structure of this formula, a measured one (COD 9008997) in space group P6_3/mmc, whose strongest bonds, judged by their lengths, form layers."]}, "run_times": {"this_property": ["r²SCAN DFPT Γ-point phonons, permittivity and Born charges with their ground state (2 atoms, 9×9×9 k-mesh, 10×10×10 k-mesh for the field's response in a reduced basis): 21 s on 4 vCPUs (Intel Xeon).", "r²SCAN single point with band energies, 3 runs (2 atoms, 9×9×9 k-mesh): from 1 s (bands at 56 k-points) to 1 s (bands at 7 k-points) on 4 vCPUs, summing to 3 s.", "Together these used 96 vCPU-seconds."]}}